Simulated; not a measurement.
{"formula": "Y2ZnSe4", "space_group": "Fd-3m", "property": "point defect", "of": {"defect": "Mg on Y's site"}, "method": {"name": "HSE06 supercell at one k-point, with the atoms held where r²SCAN+rVV10 left them after a search in PBEsol, and corrected for its size", "program": "VASP 6.6.1, with our DFT code for the band gap and the permittivities, and pydefect 0.10.1 for the correction", "known_error": "Only two deep acceptors' levels were checked, which were 0.06 and 0.13 eV deeper than measured; it binds localised holes less deeply than our study in r²SCAN, by up to 2 eV in the widest gaps."}, "notes": ["Charges from +1 to −1 were calculated, in a supercell of 56 atoms whose images lie 11.4 Å apart. There, at one mean-value k-point, away from Γ, VASP relaxed eight defect structures with PBEsol, and then, with r²SCAN+rVV10, the best at each charge that the defect held. A relaxation stops, often at its first step in the second functional, once it is predicted to gain under 4 meV more in the first or 8 meV in the second, and that gain is counted. One that runs out of steps may have up to 50 meV left. The size correction (after Kumagai and Oba) uses a static permittivity of 14.6.", "Only the nearest neighbours are listed, so longer bonds may be left out.", "A shallow level's depth isn't the hybrid's own, since the model takes its mass and permittivity from the study in r²SCAN.", "The remaining notes are on the crystal's structure and ground state.", "A real form can lie above another if it is made at high pressure or temperature. DFT can also misrank two forms, as r²SCAN puts rutile above anatase, and hcp Co above bcc."], "caution": "The crystal's structure or ground state is in some doubt; see the notes after the results.", "values": {"host_band_gap_eV": 1.06, "stable_charges": [0, -1], "further_charges_may_be_stable": true, "transition_levels": [{"charges": "0/-1", "above_valence_band_eV": 0.05, "below_conduction_band_eV": 1.01, "kind": "shallow acceptor"}]}, "structure": {"origin_choice": 2, "cell": {"a": 11.412}, "sites": [["Y", "16c", 0, 0, 0], ["Zn", "8b", 0.375, 0.375, 0.375], ["Se", "32e", 0.2492, 0.2492, 0.2492]], "relaxed_in": "r²SCAN+rVV10", "starting_structure": "a calculated one from the Materials Project"}, "ground_state": {"method": "r²SCAN+rVV10", "program": "our DFT code", "energy_above_hull_meV_per_atom": 47, "magnetic_order": "none"}, "notes_on_the_results": {"notes": ["VASP then ran HSE06 on two of the defect's structures and on the perfect cell, with the atoms held. Those are the states that were stable in r²SCAN or might become so, and the hybrid hasn't tested any other charge. The valence-band top is the perfect cell's highest level, moved by r²SCAN's step from its k-point to the true top, and the gap of 1.1 eV is HSE06's by our DFT code.", "As the Fermi level rises through the gap, the defect's charge goes from 0 to −1. (0/−1) is shallow: no deeper state of its hole was found, and a hydrogen-like model with a calculated band mass of 0.8 free-electron masses binds it by roughly 0.051 eV. No positive state was found to be stable in the gap (but no starting structure put a second hole into the first one's distortion).", "Counting from the valence-band top, the study from r²SCAN+rVV10's energies, in the same gap, has (0/−1) at 0.14 eV. That study's energy at a charge of 0 isn't plain r²SCAN's, whose self-interaction tends to spread a carrier. The trapped hole's energy is taken from its orbital, as calculated in the same structure without that carrier.", "At a charge of −1, it has 6 Se at 2.77 Å, where Y had 6 Se at 2.84 Å.", "The remaining notes are on the crystal's structure and ground state.", "Another structure of this formula, one built by analogy with a form of Y₂ZnS₄, in space group Pnma, lies 24 meV per atom below the crystal.", "At its size, the gap in r²SCAN+rVV10 is typically 20 to 40% too narrow, by our tests, and can be under half the real one."]}, "run_times": {"this_property": ["Our DFT code, r²SCAN single point, 2 runs (14 atoms): 7 s (3×3×3 k-mesh) and 12 s (5×5×5 k-mesh) on 4 vCPUs (AMD EPYC).", "Our DFT code, r²SCAN single point with band energies, 2 runs (14 atoms, 4×4×4 k-mesh): 11 s (bands at 2 k-points) and 21 s (bands at 32 k-points) on 4 vCPUs (AMD EPYC).", "Our DFT code, HSE06 single point (14 atoms, 4×4×4 k-mesh): 40 s on 16 vCPUs (Intel Xeon).", "Our DFT code, r²SCAN single point with band energies (14 atoms, 4×4×4 k-mesh, bands at 4 k-points): 13 s on 4 vCPUs (Intel Xeon).", "Our DFT code, r²SCAN DFPT Γ-point phonons, permittivity and Born charges with their ground state (14 atoms, 5×5×5 k-mesh, 7×7×7 k-mesh for the density and further k-points of its own for the field's response): 74 s on 16 vCPUs (AMD EPYC).", "pydefect, finite-size charge corrections, 11 runs: 2 to 4 s each on 4 vCPUs (Intel Xeon), summing to 25 s.", "Its runs, timed or not, include those on the perfect crystal, and the semilocal search for the defect's structures."]}}